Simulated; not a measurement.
{"subject": "Diffusion of one Re adatom on bare cubic TaN(100), distorted", "series": ["Adatoms on bare cubic TaN(100), distorted, in which the adatom changes", "Re adatoms on bare faces of compounds and semiconductors, in which the substrate changes"], "substrate": "The cell has Ta₄₈N₄₈ and one adatom, in 12.41 × 12.41 Å at 90°, and is 20.4 Å high. The slab was cut from the bulk crystal, with 3 atomic layers. The lowest is held at the bulk's places. The best arrangements from annealing with the learned potential PET-MAD-S were at most 0.01 eV lower in DFT. Its lattice constants are r²SCAN+rVV10's. Real cubic TaN has vacancies. This perfect, thin slab distorts, which in r²SCAN+rVV10 lifts one top N in four and lowers the energy by about 0.17 eV for each top Ta. That pattern is this cell's, not a measured one, and another functional or an adsorbate can change it. The clean slab was relaxed in each semilocal method, also from one random shake, which found nothing lower by over 0.02 eV.", "method": {"rev-vdW-DF2": "Plane-wave PAW in the DFT code, with a cutoff of 510 eV (the middle of a smooth one), 3 × 3 k-points centred on Γ, Gaussian smearing of 0.15 eV extrapolated to zero, and a dipole correction. Spin is collinear, with a free moment. Each site and saddle is converged to 0.03 eV/Å on DFT's own forces, and each saddle's DFT curvature along its path is negative or nearly zero, unless a doubt says otherwise. Forces had an SCF tolerance of 1e-6 eV an atom, which is looser than the default. Each energy had the default, and the program's search for lower electronic states. In a magnetic slab that search keeps the order of the slab's moments.", "r²SCAN+rVV10": "Converged in the same way in the same cell, with a cutoff of 510 eV. Its points began at rev-vdW-DF2's, and it had no search of its own for other sites or paths.", "RPBE": "Converged in the same way in the same cell, with a cutoff of 510 eV. Its points began at rev-vdW-DF2's, and it had no search of its own for other sites or paths.", "search": "The learned potential PET-MAD-S v1.6.0 and then PET-OMat-S v1.0.0, corrected to this case's 44 rev-vdW-DF2 points, proposed the structures. From 21 unlike places it found 13 sites and traced 12 paths between sites. Exchange with the surface's atoms isn't covered. Every energy here is DFT's, but which sites a saddle joins, and the stability of each point in other directions, rest on that corrected potential.", "left_out": "The energies have no zero-point or thermal part, and no spin–orbit coupling. The cell is neutral, and the surface has no defects but those named."}, "known_errors": ["Against 87 measured barriers on flat faces, mostly of metals, r²SCAN+rVV10's median error is 26% (0.08 eV), more often too high than too low, which misses our mark of 20%. Between cases that share an adatom or a substrate and differ by over 0.1 eV, it has the right order in 169 of 186 pairs, with a mean error of 47% of the mean difference. The measurements have errors too, and those of different laboratories sometimes differ severalfold. Only 9 of them aren't on metals (Ge(001), Si(001), TiO2(110), graphene), and there the median error is 31% (0.09 eV), or 26% in PBEsol.", "Against 26 measured adsorption energies of metal atoms, nearly all on metals, r²SCAN+rVV10's median error is 26% (0.53 eV; always guessing the measured median gives 15%), and it binds too strongly in 21. That misses our mark of 10%.", "A harder search from other starts, begun on another potential, was made for 19 random cases of this sort (4 slower ones, on the less symmetric faces above all, had not ended, and may do worse). It changed 1 of 18 barriers by over 0.03 eV (+0.12 eV), and 3 more had a value in only one of the searches. Rearranged structures are only met by chance, and it met one over 0.1 eV below the usual search's lowest in 4 of those cases. In one its lowest site was 0.1 eV (3%) lower.", "Thicker or wider slabs of this sort weren't tried with an adatom."], "meanings": "An adsorption energy is from the clean slab and the free atom, and is negative where the atom binds. A barrier for hopping is the highest saddle on the lowest route that was found from the adatom's lowest site to a copy of it, less that site's energy. A structure counts as rearranged, and not as a site, if an atom of the slab has left its place, or if the adatom lies over 2 Å below where it would touch the slab from above (by covalent radii).", "doubts": ["Some of these results are doubtful; see the notes after them."], "energies_eV": {"adsorption energy": {"rev-vdW-DF2": -4.757, "r²SCAN+rVV10": -4.599, "RPBE": -4.011}, "adsorption energy in the rearranged structure": {"rev-vdW-DF2": -5.87}}, "not_found": ["rev-vdW-DF2 has no barrier for hopping in the easiest direction, as the paths that were tried lead down into a rearranged structure."], "agreement_between_methods": ["The adsorption energy spans 0.746 eV among these 3 methods, or 17% of their mean size.", "They agree on the sign of each energy that more than one of them gives."], "sites_and_saddles_in_rev-vdW-DF2": {"lowest site": {"nearest_neighbours_A": "1 N at 1.87, 1 Ta at 2.43, 1 Ta at 2.73, 1 Ta at 2.78", "height_over_the_clean_slab's_outermost_atom_A": 1.62, "most_displaced_atom_of_the_slab": "N, by 1.21 Å, with its neighbours 1 Re at 1.87, 1 Ta at 1.94, 1 Ta at 2.27, 1 Ta at 2.29 Å", "adatom's_Bader_charge_e": -0.21, "adatom's_Hirshfeld_moment_muB": 0.0, "change_in_the_work_function_eV": -0.02, "atoms_around_the_adatom_A": "Re 0.00 0.00 0.00; N 1.24 1.15 -0.78; Ta -1.02 -1.01 -1.96; Ta -0.64 1.93 -1.83; Ta 1.95 -0.73 -1.84; N 0.64 -2.54 -1.90; N -2.55 0.61 -2.00; Ta 2.24 2.17 -2.10; Ta 0.66 0.58 -3.98; N -2.53 -2.57 -1.98"}, "rearranged structure": {"energy_over_the_lowest_site_eV": -1.113, "nearest_neighbours_A": "1 N at 1.88, 2 Ta at 2.49", "height_over_the_clean_slab's_outermost_atom_A": 1.38, "most_displaced_atom_of_the_slab": "N, by 1.65 Å, with its neighbours 1 Re at 1.88, 2 Ta at 2.05 Å", "adatom's_Bader_charge_e": -0.19, "adatom's_Hirshfeld_moment_muB": 0.0, "change_in_the_work_function_eV": 0.07, "atoms_around_the_adatom_A": "Re 0.00 0.00 0.00; N -1.86 0.00 -0.26; Ta 0.94 1.52 -1.73; Ta 0.94 -1.52 -1.73; Ta -2.05 1.46 -1.69; Ta -2.05 -1.46 -1.69; N 2.63 0.00 -1.76; N -0.58 -3.14 -1.59; N -0.58 3.14 -1.59; Ta -0.54 0.00 -3.73"}}, "clean_surface": {"work_function_eV": {"rev-vdW-DF2": 3.69, "r²SCAN+rVV10": 3.33, "RPBE": 3.24}, "top_layer's_d_band_centre_from_the_Fermi_level_eV": {"rev-vdW-DF2": {"Ta": 0.46}}, "largest_Hirshfeld_moment_of_an_atom_muB": {"rev-vdW-DF2": 0.0, "r²SCAN+rVV10": 0.34, "RPBE": 0.0}}, "free_atom": {"moment_muB": {"rev-vdW-DF2": 5.0, "r²SCAN+rVV10": 5.0, "RPBE": 5.0}}, "notes_on_the_results": {"doubts": ["The search met a structure in which the atom has gone beneath the surface, or displaced or reacted with its atoms, and which is 1.11 eV lower in rev-vdW-DF2. So any barriers are those of a metastable adatom, and the barrier to that structure, which wasn't calculated, may be lower.", "The clean slab is magnetic in r²SCAN+rVV10 (up to 0.34 μB on an atom), but not in rev-vdW-DF2 and RPBE. That magnetism may be an error of the functional, which its values then carry."]}, "run_times": ["r²SCAN+rVV10 relaxation of a clean slab (96 atoms): 7,028 s on 16 vCPUs (AMD EPYC).", "rev-vdW-DF2 relaxation of a clean slab, 2 runs (96 atoms): 578 to 790 s each on 16 vCPUs (AMD EPYC).", "search for sites and paths on the learned potential PET-MAD-S v1.6.0 (97 atoms): 599 s on 8 vCPUs (Intel Xeon).", "rev-vdW-DF2 single points that steer the search in the DFT code, 16 runs (97 atoms): 22 to 38 s each on one H100.", "search for sites and paths on the learned potential PET-OMat-S v1.0.0, corrected to the DFT points so far, 2 runs (97 atoms): 1,715 to 2,960 s each on 8 vCPUs (AMD EPYC).", "search for sites and paths on the learned potential PET-OMat-S v1.0.0, corrected to the DFT points so far, 2 runs (97 atoms): 858 to 905 s each on 16 vCPUs (AMD EPYC).", "rev-vdW-DF2 points that settle a minimum, and its search for lower states, in the DFT code, 3 runs (97 atoms): 76 to 97 s each on one H100.", "rev-vdW-DF2 single point of a clean slab, with the search for lower states, in the DFT code (96 atoms): 542 s on 16 vCPUs (AMD EPYC).", "rev-vdW-DF2 states of a free atom in the DFT code (1 atoms): 25 s on 8 vCPUs (AMD EPYC).", "r²SCAN+rVV10 single point of a clean slab, with the search for lower states, in the DFT code (96 atoms): 89 s on one H100.", "r²SCAN+rVV10 states of a free atom in the DFT code (1 atoms): 32 s on 8 vCPUs (AMD EPYC).", "r²SCAN+rVV10 points that settle a minimum, and its search for lower states, in the DFT code (97 atoms): 170 s on one H100.", "RPBE relaxation of a clean slab, 2 runs (96 atoms): 728 to 980 s each on 16 vCPUs (AMD EPYC).", "RPBE single point of a clean slab, with the search for lower states, in the DFT code (96 atoms): 894 s on 16 vCPUs (AMD EPYC).", "RPBE states of a free atom in the DFT code (1 atoms): 13 s on 8 vCPUs (AMD EPYC).", "RPBE points that settle a minimum, and its search for lower states, in the DFT code (97 atoms): 127 s on one H100."]}